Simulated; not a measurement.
{"material": "amorphous Zn₄₆Ga₃₂Sn₂₂ oxide", "nominal_atomic_percent": {"Ga": 13.45, "O": 57.98, "Sn": 9.24, "Zn": 19.33}, "how_its_cells_were_made": "The learned potential PET-MAD-S 1.6 cooled 6 melts of about 101 atoms (starting temperature 3400 to 3500 K) at 74 to 78 K/ps, with its pressure corrected to DFT's, to 45% of their starting temperature, and then to 300 K in a few ps. VASP, in r²SCAN+rVV10 without spin, then relaxed each glass's atoms and volume at 0 K. Springs kept the hot anions from pairing. So fast a quench leaves more disorder than a real glass has, and the composition may really crystallise or unmix.", "cell": "Number 6 of 6. One cell's values scatter about the glass's.", "atoms_in_the_cell": {"Ga": 14, "O": 59, "Sn": 9, "Zn": 20}, "structure": {"method": "A learned potential's quench, last relaxed in r²SCAN+rVV10 by our DFT code.", "cubic_cell_side_angstrom": 10.675, "positions_angstrom": {"Ga": [[9.67, 4.83, 2.54], [9.43, 3.63, 9.88], [6.89, 0.69, 2.55], [1.36, 10.04, 0.95], [7.06, 8.78, 1.35], [7.45, 5.95, 0.45], [9.03, 2.35, 4.17], [1.54, 2.25, 9.76], [0.86, 10.25, 4.35], [4.24, 10.09, 10.29], [5.24, 2.37, 7.86], [8.86, 5.41, 7.83], [6.07, 1.05, 5.47], [3.3, 1.72, 4.7]], "O": [[5.59, 3.05, 9.57], [0.56, 0.22, 2.52], [10.56, 5.71, 1.19], [4.46, 3.95, 7.31], [0.97, 5.92, 9.44], [5.98, 1.84, 3.82], [9.8, 6.28, 6.54], [8.59, 8.8, 2.49], [7.37, 7.53, 4.79], [8.84, 5.39, 9.75], [2.25, 9.07, 3.99], [0.46, 8.32, 1.22], [4.94, 0.78, 0.62], [5.51, 8.73, 10.59], [4.67, 6.44, 5.94], [7.96, 4.76, 1.74], [7.93, 3.86, 4.27], [3.12, 9.35, 1.05], [10.26, 8.97, 4.7], [10.25, 3.16, 3.06], [8.28, 2.22, 9.52], [3.4, 5.74, 0.97], [1.8, 6.84, 6.53], [9.65, 3.7, 7.98], [0.18, 3.05, 0.12], [1.45, 4.18, 6.56], [2.18, 1.12, 0.38], [10.19, 8.25, 8.73], [2.61, 3.76, 9.46], [6.37, 7.02, 1.65], [8.82, 0.07, 7.86], [5.86, 0.64, 8.68], [4.82, 3.58, 1.66], [7.59, 10.55, 0.74], [0.98, 9.71, 6.97], [6.82, 2.26, 6.71], [3.95, 8.95, 6.16], [1.69, 1.01, 5.29], [3.8, 6.38, 8.66], [6.87, 10.12, 5.67], [9.94, 6.02, 3.91], [4.36, 7.72, 3.45], [6.11, 8.35, 7.82], [10.57, 10.54, 10.54], [6.02, 5.88, 9.95], [2.18, 3.5, 1.84], [5.95, 9.77, 2.73], [7.24, 5.4, 7.03], [2.25, 5.94, 3.95], [8.26, 7.66, 0.01], [9.72, 1.98, 5.82], [8.51, 0.69, 3.5], [7.22, 2.25, 1.54], [3.51, 0.81, 3.13], [5.38, 5.08, 3.68], [0.78, 1.46, 8.29], [3.23, 9.8, 8.83], [4.34, 1.23, 6.23], [3.44, 3.48, 4.42]], "Sn": [[6.52, 3.65, 2.82], [3.93, 9.56, 2.87], [6.61, 1.49, 10.41], [10.63, 10.23, 8.58], [8.63, 2.04, 7.49], [3.11, 7.43, 5.06], [10.33, 7.17, 10.42], [2.27, 5.28, 8.0], [3.42, 4.75, 2.8]], "Zn": [[5.91, 8.09, 5.92], [3.63, 1.97, 1.49], [4.46, 4.36, 10.44], [4.64, 7.08, 0.49], [1.55, 4.86, 0.42], [9.42, 10.38, 1.6], [4.02, 8.18, 8.03], [10.26, 7.77, 2.98], [0.12, 7.96, 6.68], [0.77, 2.15, 1.93], [0.7, 5.48, 5.26], [5.54, 5.55, 7.93], [8.29, 9.34, 4.43], [6.12, 6.89, 3.52], [2.85, 10.39, 6.92], [6.85, 7.78, 9.37], [8.27, 5.86, 5.22], [4.65, 4.55, 5.52], [0.87, 2.37, 6.51], [6.97, 10.06, 7.67]]}}, "density": {"method": "The volume that VASP's r²SCAN+rVV10 gave after the learned potential's quench.", "known_error": "It was 4% from the measured density (root mean square) in 45 oxide glasses and dense films.", "g_per_cm3": 5.86}, "thermal_conductivity": {"method": "Calculated by the harmonic theory of Allen and Feldman, in r²SCAN+rVV10 without spin, by our plane-wave PAW DFT code. That relaxed the cell's atoms again at its volume, to 0.003 eV/Å, and found its force constants by perturbation theory, at 500 eV and Γ. They were interpolated to 4×4×4 wavevectors, with the long-ranged forces of the Born charges. A mode's diffusivity sums its couplings to the others by the heat flux, and we gave that sum's delta function a Gaussian's standard deviation of 0.97 meV, which is four spacings of the lower half of the modes. The modes have Bose–Einstein statistics, and the structure is frozen at every temperature. Anharmonicity, the long free paths of sound waves, any electrons' heat and a film's interfaces are left out.", "known_error": "It usually reads low, and it failed its check on films. For about 55 bulk oxide glasses at room temperature, it gave a median 0.8 of the measured value, and 0.65 to 1.1 for eight in ten. About a quarter of those were measured as diffusivities, which we multiplied by our own heat capacities. For 19 oxide and nitride films the median was 0.8 too, but that range was 0.5 to 1.6, and it predicted the changes between one laboratory's films no better than assuming none. In–Zn and In–Ga–Zn oxides read 0.45 to 0.75, and no oxide of Hf or Zr could be checked. Other temperatures are nearly unchecked, and the cold values can be much lower still, as Si₃N₄'s was at 100 K.", "at_300_k_w_per_m_k": 0.859, "along_x_y_and_z_at_300_k_w_per_m_k": [0.803, 0.895, 0.878], "by_temperature_w_per_m_k": {"100 K": 0.482, "150 K": 0.636, "200 K": 0.739, "250 K": 0.809, "300 K": 0.859, "400 K": 0.919, "500 K": 0.952, "600 K": 0.971}}, "dielectric_response": {"method": "Perturbation theory in r²SCAN+rVV10 by our DFT code, on a shifted 2×2×2 mesh, with the ions' part from the harmonic modes at Γ. One soft mode can dominate that part in a cell.", "known_error": "These weren't themselves checked against measurements. In 356 oxide cells both constants were a median 2% above those of a method in VASP, whose static constant erred by about 25% against measured oxides. That one was 1.6 to 1.8 times too high for five of nine films with much La or Zr, and only 0.4 to 0.6 of the four highest measured constants, those of Nb₂O₅, SrTa₂O₆, LaLuO₃ and a bismuth borate.", "electronic_dielectric_constant": 4.06, "static_dielectric_constant": 14.0, "mean_born_charges_e": {"Ga": 2.92, "O": -2.04, "Sn": 3.96, "Zn": 2.19}}, "run_times": ["r²SCAN+rVV10 relaxation, perturbation theory with a field and Allen–Feldman sums in our DFT code (102 atoms): 658 s on 16 vCPUs (AMD EPYC)."]}